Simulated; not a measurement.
{"formula": "Sr2RhIr3Sn4", "space_group": "P-4m2", "property": "plasma frequency and Fermi velocity", "method": {"name": "r²SCAN", "program": "The DFT code and BoltzTraP2 26.3.1", "known_error": "In our tests on 28 metals, its plasma frequencies missed the measured ones by 13% in the median and were mostly too high, most of all in the magnets Fe and FeSn, at 1.7 and 2.6 times the measured."}, "notes": ["BoltzTraP2 interpolated the bands from 234 irreducible k-points. The sums over the Fermi surface are at 300 K, without spin–orbit coupling. The plasma frequency is Drude's, unscreened. All electrons are taken to have one mean free path λ, which isn't calculated. Correlations that make electrons heavier are left out."], "values": {"plasma_frequency_eV": 3.46, "rms_fermi_velocity_1e5_m_per_s": 4.67, "resistivity_times_mean_free_path_1e-16_ohm_m2": 20.8, "lowest_plasma_frequency_eV": 1.9, "highest_plasma_frequency_eV": 4.02, "resistivity_times_mean_free_path_along_best_axis_1e-16_ohm_m2": 15.5, "resistivity_times_mean_free_path_along_worst_axis_1e-16_ohm_m2": 68.4}, "structure": {"cell": {"a": 4.528, "c": 10.85}, "sites": [["Sr", "2g", 0, 0.5, 0.2448], ["Rh", "1a", 0, 0, 0], ["Ir", "1b", 0.5, 0.5, 0], ["Ir", "2g", 0, 0.5, 0.6308], ["Sn", "1c", 0.5, 0.5, 0.5], ["Sn", "1d", 0, 0, 0.5], ["Sn", "2g", 0, 0.5, 0.8745]], "relaxed_in": "r²SCAN", "starting_structure": "a calculated one from the Alexandria database"}, "ground_state": {"method": "r²SCAN", "program": "dft", "energy_above_hull_meV_per_atom": 0, "magnetic_order": "none"}, "notes_on_the_results": {"notes": ["The plasma frequency is 4.02 eV in the ab plane and 1.90 along c, with a root mean square of 3.46. On their own k-mesh, these sums have 0.47 states per eV and atom at the Fermi level.", "The resistivity times λ is 15.5 × 10⁻¹⁶ Ω m² in the ab plane and 68.4 along c, with a harmonic mean of 20.8."]}, "run_times": {"this_property": ["r²SCAN single point with band energies (10 atoms, 196 k-points, bands at 42 k-points): 31 s on 4 vCPUs (AMD EPYC).", "r²SCAN single point with band energies, 4 runs (10 atoms, 196 k-points): from 14 s (bands at 105 k-points) to 41 s (bands at 320 k-points) on 16 vCPUs (AMD EPYC), summing to 1.9 min.", "BoltzTraP2, band interpolation and Boltzmann transport, 3 runs (10 atoms, 10 bands): from 4 s (42 irreducible k-points) to 5 s (234 irreducible k-points) on 4 vCPUs (AMD EPYC), summing to 13 s.", "Together these used 33 vCPU-minutes."]}}